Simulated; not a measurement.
{"formula": "GeP2", "space_group": "Pbam", "property": "self-trapping of a carrier as a small polaron", "of": {"carrier": "electron"}, "method": {"name": "r²SCAN+rVV10 supercell at one k-point, searched from several distortions in PBEsol, with the carrier's self-interaction avoided by taking its energy from an orbital of the distorted, neutral cell and its forces from a run with a twentieth of it", "program": "VASP 6.6.1, with our DFT code for the permittivities", "known_error": "In 34 cases in oxides and halides, of which only three were free holes, it agreed with measurement on whether a carrier traps itself."}, "notes": ["A starting distortion around a single atom was calculated for Ge, and for no other element.", "Only a few of the crystal's bonds and sites were distorted, so a trap elsewhere isn't ruled out.", "The remaining notes are on the crystal's structure and ground state.", "The gap in r²SCAN+rVV10 is typically 20 to 30% too narrow, by our tests."], "caution": "The crystal's structure or ground state is in some doubt; see the notes after the results.", "values": {"trapping_energy_eV": 0.0}, "structure": {"cell": {"a": 10.056, "b": 14.477, "c": 3.504}, "sites": [["Ge", "4g", 0.0849, 0.1429, 0], ["Ge", "4h", 0.1978, 0.7686, 0.5], ["P", "4g", 0.1561, 0.2957, 0], ["P", "4g", 0.2242, 0.5486, 0], ["P", "4h", 0.0542, 0.8959, 0.5], ["P", "4h", 0.1123, 0.6121, 0.5]], "relaxed_in": "r²SCAN+rVV10", "starting_structure": "a guess, made by putting other elements into another crystal's structure, and relaxing or resizing it with learned potentials"}, "ground_state": {"method": "r²SCAN+rVV10", "program": "our DFT code", "energy_above_hull_meV_per_atom": 3, "magnetic_order": "none"}, "notes_on_the_results": {"notes": ["The supercell has 72 atoms, and its images lie 10.1 Å apart. In that cell, at one mean-value k-point, away from Γ, VASP relaxed five starting distortions with PBEsol, in which none bound the electron, and then the likeliest of them with r²SCAN+rVV10. In r²SCAN+rVV10, at that k-point, the undistorted cell's lowest empty orbital is 53% on P and 47% on Ge, counting only what lies within spheres about the atoms, which would miss much of it if it is s-like.", "No self-trapped electron was found. From the likeliest starting structure it spread too far to count as localised in both functionals, even when the forces that it exerts on the atoms were artificially increased. So the trapping energy is given as 0. A large polaron, wider than the cell, isn't ruled out.", "The remaining notes are on the crystal's structure and ground state.", "Learned potentials relaxed some other structures of this formula and put them higher, and DFT didn't calculate them, so one may still be lower."]}, "run_times": {"this_property": ["Our DFT code, r²SCAN single point (24 atoms, 20 k-points): 12 s on 4 vCPUs (AMD EPYC).", "Our DFT code, r²SCAN single point (24 atoms, 84 k-points): 12 s on 16 vCPUs (AMD EPYC).", "Our DFT code, r²SCAN single point with band energies, 2 runs (24 atoms, 20 k-points): 8 s (bands at 14 k-points) and 15 s (bands at 43 k-points) on 16 vCPUs (AMD EPYC).", "Our DFT code, r²SCAN single point with band energies, 2 runs (24 atoms, 20 k-points): 14 s (bands at 7 k-points) and 17 s (bands at 12 k-points) on 4 vCPUs (AMD EPYC).", "Our DFT code, r²SCAN DFPT Γ-point phonons, permittivity and Born charges with their ground state (24 atoms, 60 k-points, further k-points of its own for the field's response): 7.1 min on 16 vCPUs (Intel Xeon)."]}}